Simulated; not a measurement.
{"material": "amorphous SiO₂/largely crystalline HfO₂ with an oxide layer of 75% Tc and 25% Nb", "family": "dipole layers between amorphous silica and largely crystalline hafnia", "design": {"dopant": "Nb", "codopant": "Tc", "share": 75}, "added_cations_1e14_per_cm2": {"Nb": 1.81, "Tc": 5.44}, "method": "Learned potentials made this structure. NEP89 quenched the two films, and PET-MAD relaxed them, and then, with every mass set to 25 u, melted the middle of the stack at 5000 K, held it at 3200 K for 4.5 ps, cooled it to 1400 K in 9 ps and then to 100 K, and relaxed it. r²SCAN at 500 eV (PAW, Γ point, dipole correction) then relaxed it for up to 12 steps, towards 0.12 eV/Å. Atoms tagged 0 stayed where the potentials put them, and those tagged 2 moved as one body. The undoped stacks' and crystalline oxides' values were calculated beforehand in the DFT code, with the same PAW files. A threshold shift is the vacuum step of a blank, which is the same stack with a layer of HfO₂, less this stack's. In trials with Tc alone, no chain of bonds joined the silica to the hafnia in 8 of 11 cells. The shift of such a cell is that of two separate faces with the oxide between them, and not of a bonded gate stack.", "check_against_measurements": "This method missed its check: for six elements, differences between mean shifts were 0.32 V off, where 0.25 was allowed and predicting no change gives 0.44. That supports a large change's direction, and not its size. The other quantities are unchecked. No measured shift was compared for Nb. No measured shift was compared for Tc.", "limits": "There is no silicon channel, gate metal or fixed charge, and the layer was put at the interface by hand. The potentials have no explicit long-range electrostatics. PET-MAD's energies favour large dipoles more than r²SCAN's do, so it probably exaggerates differences between layers. The slab's free faces can set its gap. The melt's height is fixed by an assumed volume for each oxide, which the added thickness mostly repeats.", "note": "This is one small glass. Its step scatters from glass to glass by 0.6 to 1.2 V, depending on the layer, so only the mean of many is a prediction. A state's shares are as the DFT code divides it among the atoms, and another division would give other shares.", "zero_of_the_shifts": "The blank only adds HfO₂ to HfO₂, which should shift nothing, yet its vacuum step lies 0.26 ± 0.05 V from that of the stack with no layer, for an unknown cause. So the zero of these shifts is unsure by about that much, and those from the blank were mostly more negative than the measured ones.", "r2SCAN": {"vacuum_step_hafnia_less_silica_eV": -1.552, "slab_gap_eV": 0.22, "highest_filled_state_shares": {"O": 0.44, "Si": 0.0, "Hf": 0.02, "Tc": 0.54, "Nb": 0.0}, "lowest_empty_state_shares": {"O": 0.48, "Si": 0.0, "Hf": 0.03, "Tc": 0.49, "Nb": 0.0}, "threshold_shift_V": -0.239, "largest_force_left_eV_per_angstrom": 1.073, "dopants": {"Nb": {"effective_coordination_number": 4.46, "oxygen_bond_angstrom": 1.876, "share_of_its_oxygens_on_Si": 0.56, "share_of_its_oxygens_on_Hf": 0.33}, "Tc": {"effective_coordination_number": 3.93, "oxygen_bond_angstrom": 1.745, "share_of_its_oxygens_on_Si": 0.12, "share_of_its_oxygens_on_Hf": 0.36}}, "Si_O_Si_bridges": 44, "oxygens_on_one_Si": 8, "O_O_bonds": 1}, "structure_from_the_learned_potentials": {"cell_angstrom": [10.5, 10.5, 32.0], "elements": "O O Si O Si O Si O O O O Si O Si O O Si O O O O O O Si O O O O Si O O O Si Si Si O O Si O O Si O Si O O Si Si O O Si O Si Si O Si Si O O O O O O O O O O O Si O O Si Si Hf O O Hf O Hf Hf O O O O O O Hf O Hf O O O O O Hf Hf O Hf Hf O O Hf Hf O O Hf Hf Hf O O Hf O Hf O O O O O O Hf Hf O O O Hf O Hf O O O O O O O O O O O O Hf O O O Hf Hf O Tc O O O O O O Nb O O O O O O O O O O O O Tc Tc O Nb O O O Tc O O O Tc Tc", "tags": "1110001100010010101011111100111101111010010011000101000010111001101101012222221122122222112122221221112112112121112222121212112111211111211211211111111111111111111111111111111111", "positions_angstrom": [[7.044, 2.699, 10.566], [3.501, 5.559, 10.059], [0.562, 6.264, 10.981], [10.055, 2.446, 9.115], [4.059, 4.326, 6.165], [10.076, 6.903, 7.957], [3.398, 6.172, 11.556], [8.071, 1.428, 12.586], [9.13, 8.247, 6.078], [6.52, 6.773, 7.92], [8.006, 0.011, 6.01], [4.391, 8.765, 10.619], [5.602, 4.932, 6.099], [1.937, 6.441, 5.857], [1.167, 7.35, 9.911], [5.473, 0.71, 6.747], [6.329, 5.459, 12.052], [7.048, 4.171, 8.152], [7.207, 6.8, 12.376], [9.766, 10.467, 7.863], [8.926, 0.385, 10.313], [5.476, 7.882, 9.881], [3.51, 9.561, 9.509], [2.982, 0.599, 9.507], [4.833, 3.416, 9.48], [9.803, 6.959, 11.716], [3.003, 5.303, 5.319], [2.064, 6.485, 7.482], [8.931, 0.197, 11.913], [6.959, 4.103, 12.767], [2.066, 3.409, 9.511], [4.718, 5.616, 12.383], [3.913, 1.186, 6.591], [8.355, 7.69, 11.596], [6.384, 3.846, 9.603], [10.186, 6.434, 14.422], [1.827, 5.87, 11.961], [9.46, 9.825, 6.373], [6.501, 5.223, 10.456], [7.665, 1.368, 8.205], [1.809, 9.397, 6.114], [8.038, 7.828, 9.996], [6.841, 5.403, 7.096], [6.835, 9.361, 8.123], [8.392, 9.195, 12.242], [0.516, 3.388, 10.034], [6.793, 7.977, 8.979], [0.389, 10.054, 5.589], [3.007, 0.001, 5.882], [3.487, 9.317, 15.032], [3.948, 2.685, 5.873], [3.448, 4.206, 9.196], [1.074, 7.456, 8.318], [0.328, 6.162, 5.552], [9.141, 1.09, 8.879], [9.542, 6.713, 6.43], [5.355, 9.205, 17.851], [3.537, 4.511, 7.646], [3.941, 1.338, 10.599], [1.673, 9.323, 18.264], [0.033, 4.926, 10.199], [3.166, 1.264, 8.037], [1.465, 8.93, 7.677], [0.463, 2.716, 11.505], [3.499, 7.782, 11.522], [2.218, 7.992, 5.352], [10.474, 0.31, 12.435], [6.97, 2.561, 12.194], [8.254, 5.712, 6.317], [2.413, 1.435, 12.685], [6.946, 0.243, 7.253], [1.105, 1.252, 11.756], [9.904, 8.844, 26.244], [2.901, 2.347, 24.675], [8.15, 4.751, 26.67], [8.153, 0.936, 25.155], [9.899, 2.349, 24.672], [4.652, 0.936, 25.158], [5.067, 1.957, 19.647], [8.078, 0.828, 23.098], [2.901, 7.594, 24.658], [1.152, 9.988, 26.676], [9.612, 5.277, 20.58], [8.156, 9.993, 26.676], [9.903, 5.067, 24.856], [6.403, 8.845, 26.248], [6.401, 10.321, 24.866], [1.154, 6.182, 25.138], [8.24, 9.369, 18.552], [6.979, 2.83, 18.936], [4.649, 9.992, 26.681], [9.488, 3.006, 19.066], [9.908, 7.595, 24.656], [2.903, 3.6, 26.257], [6.402, 3.603, 26.252], [8.15, 2.307, 26.628], [2.468, 2.237, 22.156], [9.901, 3.601, 26.254], [9.904, 10.321, 24.86], [3.823, 2.772, 15.165], [8.483, 0.897, 18.732], [9.822, 1.593, 22.418], [4.654, 2.305, 26.632], [4.747, 6.245, 22.999], [5.82, 3.525, 22.85], [1.153, 0.936, 25.154], [10.053, 5.181, 22.471], [1.297, 4.305, 19.191], [1.152, 7.546, 26.614], [7.96, 3.943, 20.415], [1.153, 4.745, 26.672], [1.09, 2.365, 19.108], [10.477, 0.814, 18.071], [4.69, 8.15, 15.275], [6.402, 5.068, 24.85], [8.155, 7.552, 26.61], [6.398, 2.347, 24.671], [2.904, 5.065, 24.858], [2.865, 5.546, 22.492], [8.153, 6.185, 25.136], [1.427, 3.972, 22.46], [4.654, 4.749, 26.672], [6.363, 4.156, 16.32], [2.902, 8.843, 26.246], [1.166, 0.991, 23.101], [6.621, 7.004, 22.375], [1.148, 2.302, 26.629], [7.882, 5.126, 18.656], [3.062, 2.021, 20.17], [4.504, 1.445, 22.836], [6.404, 7.598, 24.658], [3.011, 6.129, 20.569], [6.601, 4.948, 21.619], [4.815, 0.654, 21.621], [9.754, 7.098, 18.584], [8.789, 0.781, 20.728], [4.656, 7.552, 26.61], [6.42, 0.44, 19.606], [6.883, 0.208, 21.579], [2.902, 10.32, 24.863], [1.111, 6.38, 22.974], [4.679, 4.094, 19.345], [4.653, 6.184, 25.137], [10.186, 5.111, 18.442], [8.988, 3.409, 22.221], [1.01, 5.639, 15.108], [5.154, 9.825, 11.585], [7.022, 7.298, 16.938], [10.041, 9.298, 16.326], [0.707, 1.916, 20.978], [6.461, 8.913, 22.115], [1.53, 0.648, 10.264], [8.018, 7.539, 18.785], [2.352, 2.598, 17.519], [2.467, 6.36, 14.626], [4.165, 0.029, 15.913], [3.959, 3.807, 22.31], [9.133, 4.326, 16.667], [7.015, 9.814, 15.737], [7.934, 1.913, 16.908], [0.857, 5.733, 16.901], [4.719, 1.748, 17.685], [3.53, 9.818, 13.536], [5.421, 6.765, 19.276], [3.424, 5.96, 17.672], [4.085, 5.721, 19.182], [6.014, 8.66, 16.418], [6.503, 2.476, 21.341], [4.197, 0.773, 12.38], [8.348, 6.22, 23.053], [7.632, 7.284, 20.535], [2.108, 8.846, 15.698], [7.632, 3.634, 17.245], [5.571, 1.946, 12.828], [1.014, 4.019, 14.628], [1.75, 0.838, 15.948], [0.991, 9.934, 16.853], [3.427, 1.737, 16.39]]}, "structure_after_r2SCAN": {"cell_angstrom": [10.5, 10.5, 32.0], "elements": "O O Si O Si O Si O O O O Si O Si O O Si O O O O O O Si O O O O Si O O O Si Si Si O O Si O O Si O Si O O Si Si O O Si O Si Si O Si Si O O O O O O O O O O O Si O O Si Si Hf O O Hf O Hf Hf O O O O O O Hf O Hf O O O O O Hf Hf O Hf Hf O O Hf Hf O O Hf Hf Hf O O Hf O Hf O O O O O O Hf Hf O O O Hf O Hf O O O O O O O O O O O O Hf O O O Hf Hf O Tc O O O O O O Nb O O O O O O O O O O O O Tc Tc O Nb O O O Tc O O O Tc Tc", "tags": "1110001100010010101011111100111101111010010011000101000010111001101101012222221122122222112122221221112112112121112222121212112111211111211211211111111111111111111111111111111111", "positions_angstrom": [[7.148, 2.759, 10.512], [3.5, 5.522, 10.062], [0.574, 6.25, 11.012], [10.055, 2.446, 9.115], [4.059, 4.326, 6.165], [10.076, 6.903, 7.957], [3.405, 6.146, 11.55], [8.051, 1.445, 12.558], [9.13, 8.247, 6.078], [6.52, 6.773, 7.92], [8.006, 0.011, 6.01], [4.381, 8.78, 10.681], [5.602, 4.932, 6.099], [1.937, 6.441, 5.857], [1.163, 7.316, 9.91], [5.473, 0.71, 6.747], [6.344, 5.485, 12.029], [7.048, 4.171, 8.152], [7.212, 6.823, 12.324], [9.766, 10.467, 7.863], [8.887, 0.377, 10.291], [5.544, 7.964, 9.98], [3.591, 9.592, 9.527], [3.027, 0.62, 9.534], [4.847, 3.382, 9.469], [9.813, 6.963, 11.739], [3.003, 5.303, 5.319], [2.064, 6.485, 7.482], [8.885, 0.191, 11.886], [7.089, 4.18, 12.716], [2.074, 3.381, 9.482], [4.732, 5.619, 12.384], [3.913, 1.186, 6.591], [8.364, 7.694, 11.557], [6.385, 3.861, 9.59], [11.358, 8.299, 14.868], [1.843, 5.867, 11.995], [9.46, 9.825, 6.373], [6.443, 5.246, 10.428], [7.665, 1.368, 8.205], [1.809, 9.397, 6.114], [8.078, 7.799, 9.95], [6.841, 5.403, 7.096], [6.835, 9.361, 8.123], [8.329, 9.198, 12.199], [0.546, 3.346, 10.059], [6.793, 7.977, 8.979], [0.389, 10.054, 5.589], [3.007, 0.001, 5.882], [4.381, 10.686, 15.919], [3.948, 2.685, 5.873], [3.46, 4.173, 9.192], [1.074, 7.456, 8.318], [0.328, 6.162, 5.552], [9.141, 1.09, 8.879], [9.542, 6.713, 6.43], [5.884, 11.086, 19.062], [3.537, 4.511, 7.646], [3.91, 1.354, 10.676], [2.701, 11.262, 19.109], [0.056, 4.878, 10.278], [3.166, 1.264, 8.037], [1.465, 8.93, 7.677], [0.602, 2.634, 11.518], [3.465, 7.753, 11.491], [2.218, 7.992, 5.352], [10.425, 0.25, 12.38], [7.028, 2.644, 12.134], [8.254, 5.712, 6.317], [2.372, 1.043, 12.761], [6.946, 0.243, 7.253], [1.123, 1.11, 11.732], [10.899, 10.937, 27.011], [3.895, 4.44, 25.442], [9.144, 6.844, 27.438], [9.147, 3.03, 25.923], [10.893, 4.442, 25.439], [5.646, 3.03, 25.926], [6.031, 3.922, 20.281], [9.058, 2.949, 23.873], [3.895, 9.688, 25.426], [2.147, 12.082, 27.443], [10.639, 7.274, 21.313], [9.15, 12.086, 27.444], [10.897, 7.16, 25.623], [7.397, 10.939, 27.015], [7.395, 12.414, 25.634], [2.148, 8.275, 25.906], [9.363, 11.312, 19.498], [7.589, 5.277, 19.705], [5.643, 12.085, 27.448], [10.332, 4.956, 19.841], [10.902, 9.688, 25.423], [3.897, 5.693, 27.024], [7.396, 5.696, 27.019], [9.144, 4.4, 27.395], [3.442, 4.315, 22.923], [10.895, 5.694, 27.021], [10.898, 12.414, 25.627], [4.89, 4.346, 15.818], [9.662, 2.82, 19.551], [10.833, 3.671, 23.161], [5.648, 4.398, 27.399], [5.703, 8.363, 23.754], [6.812, 5.506, 23.578], [2.147, 3.029, 25.921], [11.043, 7.237, 23.218], [2.32, 6.244, 19.806], [2.146, 9.639, 27.382], [8.922, 6.051, 21.175], [2.147, 6.838, 27.439], [2.232, 4.29, 19.826], [11.567, 2.746, 18.919], [5.628, 9.72, 16.467], [7.397, 7.161, 25.618], [9.149, 9.646, 27.377], [7.392, 4.441, 25.439], [3.898, 7.158, 25.625], [3.841, 7.613, 23.306], [9.147, 8.279, 25.904], [2.402, 6.042, 23.301], [5.648, 6.842, 27.44], [7.376, 6.085, 17.007], [3.896, 10.936, 27.014], [2.169, 3.07, 23.868], [7.601, 9.051, 23.113], [2.142, 4.395, 27.396], [8.961, 7.177, 19.342], [4.042, 3.931, 20.963], [5.523, 3.499, 23.534], [7.399, 9.691, 25.425], [3.689, 8.068, 21.361], [7.565, 6.976, 22.431], [5.869, 2.641, 22.378], [10.893, 9.023, 19.283], [9.915, 2.703, 21.55], [5.65, 9.645, 27.377], [7.584, 2.623, 20.318], [7.966, 2.266, 22.315], [3.896, 12.413, 25.63], [2.086, 8.445, 23.771], [5.23, 5.98, 19.932], [5.647, 8.277, 25.904], [11.183, 7.051, 19.103], [9.959, 5.479, 22.987], [2.075, 7.444, 15.668], [4.976, 9.776, 11.83], [7.843, 9.414, 18.05], [10.929, 11.213, 17.23], [1.699, 4.113, 21.745], [7.526, 10.953, 22.791], [1.535, 0.582, 10.219], [9.145, 9.492, 19.56], [3.425, 4.352, 18.233], [3.603, 8.082, 15.266], [5.081, 1.516, 16.666], [4.945, 5.88, 23.06], [10.07, 6.205, 17.407], [7.654, 11.982, 17.137], [8.777, 3.866, 17.885], [1.778, 7.532, 17.442], [5.693, 3.384, 18.423], [4.396, 10.842, 14.338], [6.123, 8.5, 20.262], [4.17, 8.136, 18.472], [4.717, 7.626, 19.949], [6.665, 10.728, 17.625], [7.553, 4.507, 22.098], [4.255, 0.853, 12.519], [9.339, 8.289, 23.805], [8.568, 9.174, 21.248], [2.935, 10.432, 16.584], [8.561, 5.605, 18.073], [5.552, 2.199, 12.638], [2.02, 5.824, 15.19], [2.748, 2.548, 16.658], [1.967, 11.723, 17.659], [4.417, 3.362, 17.046]]}, "run_times": ["melt and quench of 2 cells with the learned potential PET-MAD, 64 runs (178 atoms): 2,289 to 5,426 s each on 4 vCPUs (AMD EPYC, Intel Xeon).", "r²SCAN relaxation, 127 runs (178 atoms): 216 to 880 s each on 16 vCPUs (AMD EPYC, Intel Xeon).", "HSE06 single point, 4 runs (178 atoms): 954 to 1,669 s each on 16 vCPUs (AMD EPYC, Intel Xeon)."]}